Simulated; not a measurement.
{"material": "amorphous SiO₂/largely crystalline HfO₂ with an oxide layer of 75% Ge and 25% Y", "family": "dipole layers between amorphous silica and largely crystalline hafnia", "design": {"dopant": "Ge", "codopant": "Y", "share": 25}, "added_cations_1e14_per_cm2": {"Ge": 5.44, "Y": 1.81}, "method": "Learned potentials made this structure. NEP89 quenched the two films, and PET-MAD relaxed them, and then, with every mass set to 25 u, melted the middle of the stack at 5000 K, held it at 3200 K for 4.5 ps, cooled it to 1400 K in 9 ps and then to 100 K, and relaxed it. r²SCAN at 500 eV (PAW, Γ point, dipole correction) then relaxed it for up to 12 steps, towards 0.12 eV/Å. Atoms tagged 0 stayed where the potentials put them, and those tagged 2 moved as one body. The undoped stacks' and crystalline oxides' values were calculated beforehand in the DFT code, with the same PAW files. A threshold shift is the vacuum step of a blank, which is the same stack with a layer of HfO₂, less this stack's.", "check_against_measurements": "This method missed its check: for six elements, differences between mean shifts were 0.32 V off, where 0.25 was allowed and predicting no change gives 0.44. That supports a large change's direction, and not its size. The other quantities are unchecked. No measured shift was compared for Ge. Measured with Y alone, in other stacks: −0.14 V for 0.1 nm of its oxide, and −0.22 V for 0.7 nm (Zheng et al., IEEE Transactions on Electron Devices, 2022).", "limits": "There is no silicon channel, gate metal or fixed charge, and the layer was put at the interface by hand. The potentials have no explicit long-range electrostatics. PET-MAD's energies favour large dipoles more than r²SCAN's do, so it probably exaggerates differences between layers. The slab's free faces can set its gap. The melt's height is fixed by an assumed volume for each oxide, which the added thickness mostly repeats.", "note": "This is one small glass. Its step scatters from glass to glass by 0.6 to 1.2 V, depending on the layer, so only the mean of many is a prediction. A state's shares are as the DFT code divides it among the atoms, and another division would give other shares.", "zero_of_the_shifts": "The blank only adds HfO₂ to HfO₂, which should shift nothing, yet its vacuum step lies 0.26 ± 0.05 V from that of the stack with no layer, for an unknown cause. So the zero of these shifts is unsure by about that much, and those from the blank were mostly more negative than the measured ones. This layer's mean shift is negative from the blank and positive from the stack with no layer, so the calculation doesn't show which way it moves a threshold.", "threshold_shift_of_all_cells_V": {"mean": -0.084, "standard_error": 0.071, "cells": 126, "mean_from_the_stack_with_no_layer": 0.177}, "r2SCAN": {"vacuum_step_hafnia_less_silica_eV": -2.67, "slab_gap_eV": 2.928, "highest_filled_state_shares": {"O": 0.94, "Si": 0.01, "Hf": 0.02, "Y": 0.02, "Ge": 0.02}, "lowest_empty_state_shares": {"O": 0.49, "Si": 0.0, "Hf": 0.47, "Y": 0.0, "Ge": 0.04}, "threshold_shift_V": 1.579, "largest_force_left_eV_per_angstrom": 0.098, "dopants": {"Ge": {"effective_coordination_number": 4.43, "oxygen_bond_angstrom": 1.805, "share_of_its_oxygens_on_Si": 0.16, "share_of_its_oxygens_on_Hf": 0.72}, "Y": {"effective_coordination_number": 5.42, "oxygen_bond_angstrom": 2.317, "share_of_its_oxygens_on_Si": 0.31, "share_of_its_oxygens_on_Hf": 0.62}}, "Si_O_Si_bridges": 44, "oxygens_on_one_Si": 8, "O_O_bonds": 0}, "structure_from_the_learned_potentials": {"cell_angstrom": [10.5, 10.5, 29.0], "elements": "O O O Si O O Si Si O O O O O O Si O O Si Si O O O Si O O Si Si Si Si O O O Si Si O O O O O O O O O Si O Si O O O O O O Si Si Si O Si O Si O Si O O Si O Si Si O O O O O O O Hf Hf O O O Hf O O O Hf O Hf Hf O O O O Hf O Hf O O Hf O Hf O Hf O O Hf O Hf O O O O O O Hf O O O O Hf Hf Hf O O O O O Hf O Hf O O O Hf Hf Hf O O Hf O Hf O O O O O O Y O Ge Ge O Ge O Ge O O O O O O O O O O O Ge Ge Y", "tags": "01010100010011000111100111110000001010000111001100110011100000001111001121211112211112222111111121111222212212222111221122211112121121122122112111111111111111111111111", "positions_angstrom": [[1.491, 1.993, 8.807], [2.534, 4.49, 10.093], [9.067, 2.102, 5.301], [4.376, 7.329, 11.981], [9.126, 8.83, 7.459], [0.578, 1.744, 17.912], [10.117, 4.784, 8.183], [3.852, 3.66, 6.47], [1.049, 8.034, 7.525], [4.71, 7.967, 10.528], [8.272, 7.332, 5.458], [5.706, 0.946, 8.028], [7.506, 2.191, 9.704], [0.248, 10.28, 8.494], [5.2, 6.271, 7.085], [8.322, 10.027, 5.263], [3.523, 3.583, 8.03], [0.704, 0.806, 9.627], [2.428, 4.86, 11.674], [0.848, 4.747, 11.962], [8.546, 8.936, 12.092], [2.605, 4.09, 5.558], [10.39, 8.672, 8.461], [3.262, 3.793, 12.585], [9.319, 6.366, 12.119], [8.632, 2.217, 10.916], [7.579, 10.098, 11.502], [9.854, 4.999, 11.406], [1.323, 4.971, 5.932], [8.034, 4.657, 5.655], [4.728, 7.453, 6.079], [4.507, 6.543, 8.532], [7.152, 0.854, 8.779], [3.943, 8.838, 6.375], [2.308, 7.866, 9.948], [4.949, 4.838, 6.38], [10.01, 4.976, 9.766], [9.481, 3.463, 7.479], [6.614, 1.457, 5.582], [8.233, 0.871, 7.56], [0.058, 4.29, 5.193], [7.404, 10.127, 9.846], [1.624, 1.977, 13.33], [3.744, 7.833, 9.205], [1.112, 4.947, 7.56], [1.286, 8.006, 5.913], [10.036, 1.656, 10.354], [3.035, 2.095, 10.71], [4.82, 10.1, 5.948], [6.773, 6.34, 7.346], [8.872, 3.677, 11.626], [10.324, 8.176, 9.974], [9.26, 3.594, 5.862], [5.319, 1.043, 6.438], [2.673, 3.03, 9.356], [5.57, 6.551, 12.671], [2.939, 2.195, 12.367], [9.29, 6.03, 7.543], [9.034, 8.709, 5.834], [0.013, 8.662, 5.185], [8.076, 6.075, 6.462], [2.578, 8.879, 5.524], [1.52, 6.485, 5.435], [8.101, 0.973, 5.937], [6.088, 9.884, 12.058], [1.169, 8.632, 10.866], [8.969, 7.688, 13.085], [1.037, 8.173, 12.366], [3.565, 8.89, 7.954], [4.25, 2.17, 6.042], [1.388, 10.277, 10.726], [8.115, 1.075, 11.971], [6.871, 5.352, 23.109], [8.897, 3.609, 18.824], [4.158, 5.589, 23.209], [4.659, 9.116, 19.495], [5.677, 5.124, 17.775], [10.108, 0.584, 15.267], [2.599, 6.365, 20.249], [4.275, 1.686, 23.248], [8.182, 0.237, 23.251], [7.734, 5.934, 16.375], [6.472, 3.5, 19.784], [9.314, 8.852, 19.337], [2.815, 8.763, 18.507], [6.94, 7.279, 22.422], [1.376, 3.545, 21.64], [5.237, 7.302, 23.642], [10.456, 3.469, 23.228], [1.117, 3.678, 19.651], [0.011, 9.094, 17.282], [6.122, 6.267, 14.573], [9.927, 8.369, 14.392], [1.723, 10.421, 17.795], [8.304, 1.332, 20.902], [2.234, 1.099, 16.263], [9.533, 9.059, 23.044], [0.267, 7.325, 19.766], [1.758, 6.993, 18.297], [2.985, 1.152, 18.986], [9.683, 1.792, 19.336], [7.999, 8.037, 23.815], [8.286, 6.162, 21.278], [9.149, 5.088, 22.802], [5.666, 1.935, 21.815], [2.303, 2.953, 18.194], [2.689, 2.095, 22.167], [4.869, 5.376, 21.394], [6.75, 1.664, 17.576], [2.304, 5.001, 22.646], [2.953, 10.478, 23.408], [8.458, 8.992, 21.334], [6.36, 3.857, 21.66], [8.478, 6.942, 18.784], [3.351, 9.51, 21.064], [5.688, 0.361, 19.873], [10.232, 6.748, 23.288], [4.148, 8.915, 22.878], [4.249, 4.638, 16.328], [0.892, 2.071, 15.187], [4.606, 3.636, 23.723], [5.466, 10.496, 23.368], [7.994, 3.276, 22.707], [0.476, 10.203, 19.718], [0.218, 5.45, 17.796], [9.609, 5.418, 19.428], [5.675, 7.698, 16.143], [9.36, 1.78, 22.585], [6.004, 4.313, 15.234], [0.181, 0.331, 23.196], [3.804, 3.677, 19.757], [5.217, 2.175, 18.967], [6.802, 0.096, 21.743], [6.696, 6.893, 17.759], [2.029, 3.85, 16.229], [2.852, 7.329, 23.104], [1.662, 0.199, 21.675], [5.074, 7.078, 19.297], [1.268, 6.806, 21.897], [5.773, 8.75, 21.475], [0.306, 1.806, 21.128], [0.018, 5.138, 21.284], [0.81, 8.775, 22.011], [7.034, 8.901, 18.694], [2.913, 8.985, 15.773], [7.77, 3.823, 16.612], [0.653, 5.633, 14.371], [4.786, 10.119, 13.141], [4.597, 9.15, 15.996], [9.963, 3.611, 15.824], [7.108, 10.404, 17.639], [4.057, 1.154, 12.896], [9.57, 9.492, 15.733], [3.158, 5.464, 18.009], [1.576, 6.768, 16.366], [8.708, 0.204, 18.541], [3.054, 6.321, 12.06], [4.229, 2.828, 17.32], [7.733, 7.198, 13.965], [7.867, 9.618, 16.207], [3.849, 8.605, 12.946], [4.01, 6.072, 14.974], [5.384, 10.11, 14.768], [5.122, 9.954, 17.507], [0.639, 5.11, 16.002], [4.079, 5.498, 19.62], [1.989, 7.383, 14.242]]}, "structure_after_r2SCAN": {"cell_angstrom": [10.5, 10.5, 29.0], "elements": "O O O Si O O Si Si O O O O O O Si O O Si Si O O O Si O O Si Si Si Si O O O Si Si O O O O O O O O O Si O Si O O O O O O Si Si Si O Si O Si O Si O O Si O Si Si O O O O O O O Hf Hf O O O Hf O O O Hf O Hf Hf O O O O Hf O Hf O O Hf O Hf O Hf O O Hf O Hf O O O O O O Hf O O O O Hf Hf Hf O O O O O Hf O Hf O O O Hf Hf Hf O O Hf O Hf O O O O O O Y O Ge Ge O Ge O Ge O O O O O O O O O O O Ge Ge Y", "tags": "01010100010011000111100111110000001010000111001100110011100000001111001121211112211112222111111121111222212212222111221122211112121121122122112111111111111111111111111", "positions_angstrom": [[1.491, 1.993, 8.807], [2.5, 4.411, 10.07], [9.067, 2.102, 5.301], [4.389, 7.097, 11.889], [9.126, 8.83, 7.459], [0.547, 1.322, 17.437], [10.117, 4.784, 8.183], [3.852, 3.66, 6.47], [1.049, 8.034, 7.525], [4.671, 7.928, 10.528], [8.272, 7.332, 5.458], [5.706, 0.946, 8.028], [7.479, 2.171, 9.721], [0.236, 10.283, 8.465], [5.2, 6.271, 7.085], [8.322, 10.027, 5.263], [3.523, 3.583, 8.03], [0.69, 0.806, 9.589], [2.387, 4.715, 11.646], [0.812, 4.582, 11.92], [8.565, 8.859, 11.973], [2.605, 4.09, 5.558], [10.39, 8.672, 8.461], [3.225, 3.628, 12.535], [9.278, 6.271, 12.022], [8.61, 2.152, 10.913], [7.597, 10.023, 11.421], [9.824, 4.885, 11.38], [1.323, 4.971, 5.932], [8.034, 4.657, 5.655], [4.728, 7.453, 6.079], [4.507, 6.543, 8.532], [7.152, 0.854, 8.779], [3.943, 8.838, 6.375], [2.298, 7.837, 9.908], [4.949, 4.838, 6.38], [9.98, 4.906, 9.761], [9.481, 3.463, 7.479], [6.614, 1.457, 5.582], [8.233, 0.871, 7.56], [0.058, 4.29, 5.193], [7.439, 10.094, 9.782], [1.599, 1.752, 13.054], [3.732, 7.821, 9.183], [1.112, 4.947, 7.56], [1.286, 8.006, 5.913], [10.023, 1.631, 10.345], [3.209, 2.024, 10.568], [4.82, 10.1, 5.948], [6.773, 6.34, 7.346], [8.825, 3.597, 11.648], [10.343, 8.202, 9.983], [9.26, 3.594, 5.862], [5.319, 1.043, 6.438], [2.702, 2.985, 9.307], [5.535, 6.105, 12.357], [2.967, 2.026, 12.198], [9.29, 6.03, 7.543], [9.034, 8.709, 5.834], [0.013, 8.662, 5.185], [8.076, 6.075, 6.462], [2.578, 8.879, 5.524], [1.52, 6.485, 5.435], [8.101, 0.973, 5.937], [6.107, 9.756, 11.938], [1.213, 8.666, 10.819], [8.814, 7.555, 12.937], [1.176, 8.265, 12.33], [3.565, 8.89, 7.954], [4.25, 2.17, 6.042], [1.443, 10.303, 10.66], [8.102, 0.992, 11.951], [6.931, 4.954, 22.702], [8.904, 3.277, 18.402], [4.219, 5.191, 22.802], [4.677, 8.756, 19.13], [5.525, 4.823, 17.551], [10.16, 0.24, 14.929], [2.675, 5.924, 19.879], [4.335, 1.288, 22.842], [8.243, -0.16, 22.844], [7.567, 5.572, 16.002], [6.477, 3.129, 19.377], [9.38, 8.529, 18.918], [2.835, 8.363, 18.181], [7.0, 6.882, 22.016], [1.437, 3.147, 21.233], [5.297, 6.904, 23.235], [10.517, 3.071, 22.821], [1.052, 3.159, 19.224], [-0.023, 8.749, 16.934], [6.063, 5.941, 14.292], [9.836, 8.042, 14.197], [1.791, 10.01, 17.333], [8.369, 0.967, 20.503], [2.318, 0.913, 15.962], [9.593, 8.662, 22.637], [0.282, 6.932, 19.422], [1.818, 6.578, 18.019], [2.971, 0.734, 18.614], [9.774, 1.502, 18.947], [8.059, 7.64, 23.409], [8.346, 5.764, 20.871], [9.209, 4.691, 22.396], [5.726, 1.538, 21.409], [2.313, 2.516, 17.769], [2.749, 1.698, 21.76], [4.929, 4.978, 20.987], [6.76, 1.368, 17.211], [2.365, 4.604, 22.239], [3.014, 10.08, 23.001], [8.518, 8.595, 20.927], [6.421, 3.46, 21.254], [8.475, 6.597, 18.376], [3.401, 9.133, 20.684], [5.755, -0.009, 19.512], [10.292, 6.351, 22.882], [4.208, 8.518, 22.471], [4.169, 4.253, 15.95], [0.868, 1.777, 14.904], [4.666, 3.238, 23.316], [5.527, 10.099, 22.962], [8.054, 2.878, 22.3], [0.522, 9.815, 19.323], [0.198, 5.15, 17.44], [9.57, 5.086, 19.066], [5.605, 7.454, 15.881], [9.42, 1.383, 22.179], [5.932, 3.944, 14.942], [0.241, -0.066, 22.789], [3.8, 3.225, 19.422], [5.206, 1.783, 18.606], [6.863, -0.302, 21.336], [6.655, 6.586, 17.441], [2.0, 3.535, 15.816], [2.912, 6.932, 22.697], [1.722, -0.198, 21.268], [5.077, 6.754, 18.94], [1.329, 6.409, 21.49], [5.834, 8.352, 21.068], [0.369, 1.403, 20.749], [0.066, 4.721, 20.87], [0.871, 8.378, 21.605], [7.057, 8.565, 18.3], [2.844, 8.852, 15.615], [7.751, 3.415, 16.238], [0.49, 5.528, 14.162], [4.808, 9.946, 13.007], [4.572, 8.921, 15.751], [9.934, 3.302, 15.478], [7.119, 10.115, 17.319], [4.051, 0.963, 12.743], [9.516, 9.221, 15.454], [3.07, 4.928, 17.679], [1.734, 6.415, 16.099], [8.732, -0.108, 18.175], [2.981, 6.198, 12.008], [4.25, 2.461, 16.961], [7.484, 7.185, 13.716], [7.815, 9.42, 15.826], [4.042, 8.312, 13.002], [4.041, 5.799, 14.711], [5.328, 10.03, 14.65], [5.099, 9.716, 17.25], [0.614, 4.817, 15.693], [4.185, 5.044, 19.156], [1.95, 7.209, 14.052]]}, "run_times": ["melt and quench of 2 cells with the learned potential PET-MAD, 64 runs (167 atoms): 2,322 to 6,673 s each on 4 vCPUs (AMD EPYC, Intel Xeon).", "r²SCAN relaxation, 127 runs (167 atoms): 107 to 737 s each on 16 vCPUs (AMD EPYC, Intel Xeon).", "HSE06 single point, 4 runs (167 atoms): 471 to 529 s each on 16 vCPUs (AMD EPYC)."]}